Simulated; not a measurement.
{"formula": "CaAsP", "space_group": "C2", "property": "electronic permittivity and Born charges", "method": {"name": "HSE06 perturbation theory, with the ions held, on the structure from r²SCAN", "program": "dft", "known_error": "In our tests of HSE06 on 19 crystals without moments, the electronic permittivity was typically 2% from the measured one, and at worst 35% too low."}, "notes": ["The structure's stability wasn't tested in HSE06."], "caution": "Some of these results are doubtful; see the notes after them.", "structure": {"cell": {"a": 5.519, "b": 9.567, "c": 5.728, "beta": 114.66}, "sites": [["Ca", "2a", 0, 0, 0], ["Ca", "2b", 0, 0.265, 0.5], ["As", "4c", 0.0989, 0.5262, 0.2354], ["P", "4c", 0.0879, 0.7419, 0.7132]], "relaxed_in": "r²SCAN", "starting_structure": "a calculated one from the Alexandria database"}, "values": {"electronic_permittivity": null, "refractive_index": null, "principal_refractive_indices": null, "birefringence": null, "reflectance_below_the_gap": null, "electronic_polarisability_Å3_per_formula_unit": null, "electronic_permittivity_tensor": null, "born_charges_e": null}, "ground_state": {"method": "r²SCAN", "program": "dft", "energy_above_hull_meV_per_atom": 60, "magnetic_order": "none"}, "notes_on_the_results": {"notes": ["Those differ slightly, which adds to the error of any difference between the runs, and can by itself fail a check.", "The numbers that follow are only as calculated, and are too unsure to count as results. The response to a field didn't converge with the k-points of our usual mesh, and no finer one was run.", "Electronic permittivity ε∞, with the ions held: 10.66 along b, and from 7.94 to 11.08 in the plane of a and c, with a mean of 9.89. Well below the gap and above the vibrations, the mean gives a refractive index of 3.145, and the birefringence is 0.511.", "Born charges in e, as means over directions: Ca1 +2.43 (principal values +2.10, +2.46 and +2.74), Ca2 +2.25 (principal values +1.87, +2.11 and +2.76), As −0.95 (principal values −1.54, −0.86 and −0.46), P −1.39 (principal values −1.77, −1.32 and −1.09).", "Where the gap without exact exchange is narrow or closed, as it is here, HSE06's electronic permittivity can be far off.", "The remaining notes are on the crystal's structure and ground state.", "At its size, the gap in r²SCAN is typically 20 to 40% too narrow, by our tests, and can be under half the real one."]}, "run_times": {"this_property": ["HSE06 single point (6 atoms, 4×4×4 k-mesh): 11 s on 16 vCPUs (AMD EPYC).", "HSE06 DFPT permittivity and Born charges with their ground state (6 atoms, 4×4×4 k-mesh): 8.2 min on 16 vCPUs (Intel Xeon).", "r²SCAN DFPT permittivity and Born charges with their ground state (6 atoms, 4×4×4 k-mesh): 3.8 min on 4 vCPUs (Intel Xeon).", "r²SCAN DFPT permittivity and Born charges with their ground state (6 atoms, 180 k-points, further k-points of its own for the field's response): 73 s on 16 vCPUs (AMD EPYC).", "Together these used 2.8 vCPU-hours."]}}